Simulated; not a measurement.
{"formula": "MoS2", "space_group": "P6_3/mmc", "property": "point defect", "of": {"defect": "N on S's site"}, "method": {"name": "HSE06 supercell at one k-point, with the atoms held where r²SCAN+rVV10 left them after a search in PBEsol, and corrected for its size", "program": "VASP 6.6.1, with our DFT code for the band gap and the permittivities, and pydefect 0.10.1 for the correction", "known_error": "Only two deep acceptors' levels were checked, which were 0.06 and 0.13 eV deeper than measured."}, "notes": ["Charges from +1 to −1 were calculated, in a supercell of 54 atoms whose images lie 9.5 Å apart. There, at one mean-value k-point, away from Γ, VASP relaxed eight defect structures with PBEsol, and then, with r²SCAN+rVV10, the best at each charge that the defect held. A relaxation stops, often at its first step in the second functional, once it is predicted to gain under 4 meV more in the first or 8 meV in the second, and that gain is counted. One that runs out of steps may have up to 50 meV left. The size correction (after Kumagai and Oba) uses a static permittivity of 4.2 to 13.5 by axis.", "Only the nearest neighbours are listed, so longer bonds may be left out.", "The remaining notes are on the crystal's structure and ground state.", "A crystal with this formula and space group has been made, but this one began from another, predicted structure, and needn't have the same arrangement of atoms.", "The gap in r²SCAN+rVV10 is typically 20 to 30% too narrow, by our tests."], "caution": "Some of these results are doubtful; see the notes after them.", "values": {"host_band_gap_eV": 1.75, "stable_charges": [0, -1], "transition_levels": [{"charges": "0/-1", "above_valence_band_eV": null, "below_conduction_band_eV": null}]}, "structure": {"cell": {"a": 3.171, "c": 13.567}, "sites": [["Mo", "2c", "1/3", "2/3", 0.25], ["S", "4e", 0, 0, 0.1353]], "relaxed_in": "r²SCAN+rVV10", "starting_structure": "a calculated one from the Alexandria database"}, "ground_state": {"method": "r²SCAN+rVV10", "program": "our DFT code", "energy_above_hull_meV_per_atom": 24, "magnetic_order": "none"}, "notes_on_the_results": {"notes": ["The perfect crystal gains by a distortion that a defect or a carrier set off in another calculation, so it is probably unstable at 0 K, and these numbers are for the undistorted form.", "VASP then ran HSE06 on three of the defect's structures and on the perfect cell, with the atoms held. Those are the states that were stable in r²SCAN or might become so, and the hybrid hasn't tested any other charge. The valence-band top is the perfect cell's highest level, moved by r²SCAN's step from its k-point to the true top, and the gap of 1.7 eV is HSE06's by our DFT code.", "A carrier is widely spread in the hybrid. In so small a cell its exchange with itself and the size correction then make its level too deep, so that isn't settled. In our tests such acceptors came out 0.15 to 0.35 eV deeper than measured.", "A charge of +1 isn't counted, since its last carriers are probably the band's own, which only so small a cell holds near the defect.", "As the Fermi level rises through the gap, the defect's charge seems to go from +1 to 0, then −1. (+1/0) isn't settled, and came out 0.07 eV above the valence-band top and 1.67 eV below the conduction-band bottom. (0/−1) isn't settled, and came out 0.85 eV above the valence-band top and 0.90 eV below the conduction-band bottom.", "Counting from the valence-band top, the study from r²SCAN+rVV10's energies, in the same gap, has (0/−1) at 0.53 eV.", "At a charge of −1, it has 3 Mo at 2.02 Å, where S had 3 Mo at 2.40 Å, and lies 0.5 Å off the site. At a charge of 0, with one unpaired electron and 67% of the atoms' spin on one N and two Mo, it has 3 Mo at 2.01 Å, where S had 3 Mo at 2.40 Å, and lies 0.5 Å off the site. At a charge of +1, it has 3 Mo at 1.97 to 2.00 Å, where S had 3 Mo at 2.40 Å, and lies 0.5 Å off the site.", "At a charge of +1, HSE06 leaves a force of 0.7 eV/Å, net of any in the perfect cell, on an atom, so that state might gain up to some tenths of an eV by relaxing. At a charge of +1 a carrier has a wide orbital, which in so small a cell gains up to 0.12 eV too much by exchange with itself, so it may be bound that much less.", "The remaining notes are on the crystal's structure and ground state.", "The crystal lies 24 meV per atom above another structure of this formula, a measured one (COD 1531960) in space group P6_3/mmc too but with its atoms arranged differently."]}, "run_times": {"this_property": ["Our DFT code, r²SCAN single point, 2 runs (6 atoms): 5 s (98 k-points) and 6 s (432 k-points) on 4 vCPUs (AMD EPYC).", "Our DFT code, r²SCAN single point with band energies, 4 runs (6 atoms): from 4 s (98 k-points, bands at 16 k-points) to 6 s (98 k-points, bands at 67 k-points) on 4 vCPUs (AMD EPYC), summing to 20 s.", "Our DFT code, HSE06 single point with band energies (6 atoms, 162 k-points, bands at 1 k-point): 23 s on 16 vCPUs (AMD EPYC).", "Our DFT code, r²SCAN DFPT Γ-point phonons, permittivity and Born charges with their ground state (6 atoms, 162 k-points, further k-points of its own for the field's response): 35 s on 4 vCPUs (AMD EPYC).", "pydefect, finite-size charge corrections, 14 runs: 2 to 3 s each on 4 vCPUs, summing to 32 s.", "Its runs, timed or not, include those on the perfect crystal, and the semilocal search for the defect's structures."]}}